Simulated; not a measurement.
{"formula": "Dy(IO3)3", "space_group": "P2_1/c", "property": "point defect", "of": {"defect": "interstitial O"}, "method": {"name": "r²SCAN supercell at one k-point, searched from several starting structures in PBEsol, relaxed in VASP, given its energies by single points in our DFT code, corrected for its size, and set against HSE06's band edges", "program": "VASP 6.6.1 for the supercells' structures, with our DFT code for their energies, our DFT code for the band edges and the permittivity, and pydefect 0.10.1 for the correction", "known_error": "This sort of defect wasn't checked systematically, but donors' levels deeper than 0.1 eV were 0.4 eV from measured ones on average, and anion vacancies' 0.6 eV, and localised holes were up to 0.8 eV too deep; formation energies were 0.5 eV off for Schottky and Frenkel pairs, nearly all in halides, and a like calculation of neutral oxygen vacancies was 0.8 eV off. All those tests but the oxygen vacancies' had VASP's energies for the supercells, and not our DFT code's. The cells weren't relaxed again in our DFT code, which would usually change the energies only slightly. A capture's relaxation and emission peak are more sensitive to that."}, "notes": ["Charges from +4 to −2 were calculated, in a supercell of 104 atoms whose images lie 11.1 Å apart. There, at one mean-value k-point, away from Γ, VASP relaxed 25 defect structures with PBEsol, and then, with r²SCAN, the best at each charge that the defect held. A relaxation stops, often at its first step in the second functional, once it is predicted to gain under 4 meV more in the first or 8 meV in the second, and that gain is counted. One that runs out of steps may have up to 50 meV left. The size correction (after Kumagai and Oba) uses a static permittivity of 8.3 to 9.8 by axis.", "The remaining notes are on the crystal's structure and ground state.", "Dy is calculated as trivalent, with its 4f electrons held in the core, so their moment and levels are left out. Its PAW file is pslibrary's, regenerated with an added f projector that was set by agreement with VASP.", "The gap in r²SCAN is usually too narrow, but the 4f levels that are left out, above all Pr's and Tb's, can really lie inside a wide gap, and make the real one narrower still.", "The ground state's values with spin–orbit coupling are our DFT code's without it, plus the changes that VASP finds in r²SCAN, since our DFT code can't add it with our PAW files that hold 4f electrons in the core."], "caution": "Some of these results are doubtful; see the notes after them.", "structure": {"cell": {"a": 7.072, "b": 8.544, "c": 13.354, "beta": 99.3}, "sites": [["Dy", "4e", 0.17, 0.2426, 0.1452], ["I", "4e", 0.1641, 0.704, 0.1107], ["I", "4e", 0.2683, 0.025, 0.8894], ["I", "4e", 0.3298, 0.5448, 0.8558], ["O", "4e", 0.0206, 0.5268, 0.3893], ["O", "4e", 0.0313, 0.167, 0.4915], ["O", "4e", 0.1503, 0.6971, 0.8233], ["O", "4e", 0.1489, 0.5236, 0.1807], ["O", "4e", 0.2217, 0.2119, 0.8234], ["O", "4e", 0.3221, 0.0847, 0.0201], ["O", "4e", 0.3369, 0.0307, 0.2296], ["O", "4e", 0.3664, 0.6633, 0.0474], ["O", "4e", 0.4675, 0.1716, 0.6399]], "relaxed_in": "r²SCAN", "starting_structure": "a calculated one from the Materials Project"}, "values": {"host_band_gap_eV": 4.9, "stable_charges": [3, 2, 1, 0, -1, -2], "transition_levels": [{"charges": "+3/+2", "above_valence_band_eV": 0.12, "below_conduction_band_eV": 4.79}, {"charges": "+2/+1", "above_valence_band_eV": 1.18, "below_conduction_band_eV": 3.72}, {"charges": "+1/0", "above_valence_band_eV": 1.46, "below_conduction_band_eV": 3.45}, {"charges": "0/-1", "above_valence_band_eV": null, "below_conduction_band_eV": null}, {"charges": "-1/-2", "above_valence_band_eV": 2.83, "below_conduction_band_eV": 2.07, "kind": "hole localised at the defect"}], "formation_energy_with_fermi_level_at_valence_band_top_eV": {"+4": -0.83, "+3": -1.06, "+2": -0.95, "+1": 0.23, "0": 1.69, "-1": 4.18, "-2": 7.01}, "formation_energy_with_fermi_level_in_mid_gap_eV": 1.69, "growth_for_these_energies": {"chemical_potentials_from_elements_at_0_K_eV": {"O": -0.06}, "in_equilibrium_with": ["I₂ gas at 1000 K and 1 bar", "solid DyO(IO₃) (structure by analogy)"]}, "unpaired_electrons": {"+3": 1, "+2": 2, "+1": 1, "0": 0, "-1": 1, "-2": 0}, "capture_of_a_carrier": {"charge_before": -1, "captures": "electron", "zero_phonon_line_eV": 2.07, "relaxation_energy_eV": 1.1, "mean_phonon_energy_meV": 56, "huang_rhys_factor": null, "classical_barrier_to_nonradiative_capture_eV": 0.21, "emission_peak_if_radiative_eV": 0.96, "emission_width_at_300_K_eV": 0.66}}, "ground_state": {"method": "r²SCAN", "program": "our DFT code", "energy_above_hull_meV_per_atom": 0, "magnetic_order_without_4f_moments": "none"}, "notes_on_the_results": {"notes": ["Aligned by the mean electrostatic potential, HSE06's valence-band top lies 0.59 eV below r²SCAN's, and its conduction-band bottom 0.37 eV above r²SCAN's, whose gap is 3.94 eV with the supercell's settings. These values leave out spin–orbit coupling, which narrows the ground state's gap by 0.05 eV. The 4f electrons of Dy are held in the core, so any band edge, level or trapping that they would bring is left out. Unless it is said below, a deep level stays put while those edges move, so its depth changes by that edge's shift.", "The formation energies and levels are from single points in our DFT code with r²SCAN, at the same k-point, on the structures that VASP relaxed: the perfect cell's and the defect's at charges of +4, +3, +2, +1, 0, −1 and −2, and also as the trapped hole distorts it. The elements' energies are our DFT code's too, as the chemical potentials are. The structures, the spins, the orbitals that decide which states count and the relaxation that follows a capture are VASP's. So are r²SCAN's own gap and band edges above, and the energy by which the perfect crystal traps a carrier, which therefore compares only roughly with the energies here. Our DFT code holds the 4f electrons of Dy in the core too, with an f projector that was set by agreement with VASP.", "The level (0/−1) isn't settled, since if the localised hole comes out too deep, it comes out too near the valence band. The crossing (0/−2) doesn't depend on that, and lies 2.66 eV above the valence-band top. At the level (−1/−2) the hole is localised on a pair of O that were 4.03 Å apart. Its energy is taken from the orbital that it empties, in the distorted cell with that orbital filled, since r²SCAN would spread it out, and moves with the valence-band top from r²SCAN to HSE06.", "At a charge of −2, it has 1 I at 1.83 Å, and one O atom has moved 0.9 Å off its site. At a charge of 0, it has 1 O at 1.40 Å, and one O atom has moved 0.7 Å away from it. At a charge of +1, with one unpaired electron and 85% of the atoms' spin on two O, it has 1 O at 1.28 Å. At a charge of +2, with two unpaired electrons and 92% of the atoms' spin on two O, it has 1 O at 1.23 Å, and one I atom has moved 1.0 Å away from it. At a charge of +3, with one unpaired electron and 89% of the atoms' spin on three O, it has 2 O at 1.34 to 1.37 Å, and 3 O atoms have moved 0.7 to 0.9 Å off their sites. At a charge of −1 the defect has the localised hole. It is shared by two O, which close from 4.03 to 3.66 Å and hold 32% and 28% of its orbital. A bond breaks between one I and one O, which part from 2.12 to 2.82 Å.", "By these energies the crystal can't form from I₂ and O₂ at 1000 K and 1 bar (−1.06 eV for I and −1.10 eV for O), so the growth that needs the least of those gases is taken, whether or not it is the best. The competing phases have Dy only as trivalent, so a real phase with another valence could raise the defect's least cost. From its element at 0 K, whatever else that would form, it costs 0.06 eV less.", "At a charge of −1 the defect can capture an electron from the conduction-band bottom, which frees 2.07 eV. The atoms then move, by 8.6 amu^½ Å in mass-weighted distance, and give 1.10 eV to phonons, so the emission peaks at 0.96 eV. Of that relaxation, 0.28 eV is the correction for the cell's size, mostly for the ions' polarisation beyond it. The motion and its forces are only those within the cell. By the forces that set off that motion, the phonons' mean energy is 56 meV, and so the Huang–Rhys factor is 20. That makes the band 0.59 eV wide at half its height in the cold, and 0.66 eV at 300 K. The two states' parabolas cross 0.21 eV up, which is the classical barrier to capture without light. Any error in HSE06's gap passes into these energies. Stiff modes rule the phonons' mean energy, and far softer ones the atoms' motion, so that Huang–Rhys factor can't be trusted. The electron is taken from its band's edge, though by this method it first traps itself in this crystal, by 1.29 eV, which would lower the zero-phonon line by as much. In our tests in GaN, this method's emission peaks were 0.15 to 0.9 eV too low.", "At a charge of +4 at least one starting structure didn't settle, or rearranged the whole cell, and is left out. That near the valence-band top, and at so high a charge, (+3/+2) may not lie in the gap at all, given the error of the correction for the cell's size.", "By this method a hole also traps itself in the perfect crystal, by 0.80 eV, so no more than the rest of its depth binds it to the defect.", "These numbers aren't settled, and are only for information. Counted from the valence-band top, the runs put the level (0/−1) at 2.49 eV.", "With the Fermi level less than 0.47 eV above the valence-band top, or less than 1.40 eV below the conduction-band bottom, its energy is below zero, so it would form until it had pushed the Fermi level back.", "At a charge of +4, where it isn't stable, the last carriers may be the band's own, which only so small a cell holds near the defect. The size correction reaches 2.5 eV, so the energy at a charge of +4 is less sure. The level (+3/+2) lies inside r²SCAN's own valence band, and would leave the gap if it moved with that edge to HSE06's. By this method, the last hole at a charge of +3 is bound hardly more deeply, if at all, than one that traps itself in the perfect crystal, which gains 0.80 eV with its self-interaction avoided. So it may belong or pass to the host, and that charge may not be stable. The charge −1 is stable by only 0.17 eV, which is within this method's error, so it may not be stable at all. Each charge's spin was chosen at a k-point that splits degenerate levels, and in PBEsol unless another came close there, so a higher one may be the true one. Only its likeliest places were calculated, so a lower one may have been missed. Only the nearest neighbours are listed, so longer bonds may be left out. HSE06 often makes so wide a gap too narrow, by a few tenths of an eV or, in the widest, by over 2 eV, so levels may lie further from one edge or both than is given, and one just inside the true gap may be missed. The edges' error also passes into the formation energies of charged states, and of those with a shallow or localised carrier.", "Another form of this crystal is 5 meV per atom lower, so this one may be unstable to a distortion that this supercell can't hold."]}, "run_times": {"this_property": ["Our DFT code, r²SCAN single point (52 atoms, 18 k-points): 11 s on 16 vCPUs (AMD EPYC).", "Our DFT code, HSE06 single point with band energies (52 atoms, 12 k-points, bands at 3 k-points): 6.0 min on 32 vCPUs (AMD EPYC).", "Our DFT code, r²SCAN single point with band energies (52 atoms, 24 k-points, bands at 4 k-points): 29 s on 16 vCPUs (AMD EPYC).", "Our DFT code, r²SCAN DFPT Γ-point phonons, permittivity and Born charges with their ground state (52 atoms, 18 k-points, 32-point k-mesh for the field's response in a reduced basis): 1.8 h on 16 vCPUs (AMD EPYC).", "pydefect, finite-size charge corrections, 37 runs: 2 to 6 s each on 4 vCPUs, summing to 1.7 min.", "Our DFT code, r²SCAN single point, 9 runs (1 k-point): from 17 s (105 atoms, charged cell) to 2.3 min (105 atoms, spin-polarised, charged cell) on 16 vCPUs (Intel Xeon), summing to 7.3 min.", "Our DFT code, r²SCAN single point with band energies (52 atoms, 24 k-points, bands at 12 k-points): 26 s on 16 vCPUs (Intel Xeon).", "Its runs, timed or not, include those on the perfect crystal, and any on an element, but not those behind its hull of competing phases."]}}